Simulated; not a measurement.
{"formula": "Ba3SmInS6", "space_group": "R-3c", "property": "effective masses", "method": {"name": "r²SCAN+rVV10 without spin–orbit coupling or phonons, as the bare bands' conductivity masses, averaged over each edge's carriers at 300 K", "program": "Our DFT code and BoltzTraP2 26.3.1", "known_error": "We have no test with 4f electrons in the core, and in our tests against HSE06 with spin–orbit coupling, r²SCAN's mean masses were 8% off for the electrons of 12 semiconductors and 13% off for the holes of nine, which were mostly too light."}, "notes": ["A carrier's mass is the harmonic mean over directions.", "The distance to the next band is the least at one k-point, among the states within 0.1 eV of the edge.", "Spin–orbit coupling on its heavy atoms can change the masses markedly.", "Real 4f levels, which are left out, can lie within the gap, and then take the place of a band edge.", "Coordinates of k are in the reciprocal axes of the conventional cell.", "The remaining notes are on the crystal's structure and ground state.", "Sm is calculated as trivalent, with its 4f electrons held in the core, so their moment and levels are left out. Its PAW file is pslibrary's, regenerated with an added f projector that was set by agreement with VASP.", "Sm's empty 4f level may really lie below the conduction band, and narrow the gap.", "The gap in r²SCAN+rVV10 is usually too narrow, unless a real 4f level lies inside it."], "values": {"electron_mass_mₑ": 0.63, "electron_masses_by_direction_mₑ": {"in the ab plane": 0.92, "along c": 0.39}, "electron_density_of_states_mass_mₑ": 0.6, "effective_density_of_conduction_states_at_300_K_per_cm3": 1.2e+19, "conduction_bottom_at": "Γ", "distance_to_the_next_conduction_band_eV": 0.18, "hole_mass_mₑ": 2.0, "hole_masses_by_direction_mₑ": {"in the ab plane": 1.9, "along c": 2.5}, "hole_density_of_states_mass_mₑ": 5.3, "effective_density_of_valence_states_at_300_K_per_cm3": 3.1e+20, "valence_top_at": "zone-boundary point k = (0.5, 0.5, 0)", "distance_to_the_next_valence_band_eV": 0.0}, "structure": {"cell": {"a": 12.119, "c": 13.909}, "sites": [["Ba", "18e", 0.38, 0, 0.25], ["Sm", "6a", 0, 0, 0.25], ["In", "6b", 0, 0, 0], ["S", "36f", 0.0271, 0.1847, 0.3847]], "relaxed_in": "r²SCAN+rVV10", "starting_structure": "a measured one from the Crystallography Open Database"}, "ground_state": {"method": "r²SCAN+rVV10", "program": "our DFT code", "energy_above_hull_meV_per_atom": 0, "magnetic_order_without_4f_moments": "none"}, "run_times": {"this_property": ["Our DFT code, r²SCAN+rVV10 single point with band energies, 6 runs (22 atoms, 3×3×3 k-mesh): from 7 s (bands at 16 k-points) to 68 s (bands at 320 k-points) on 16 vCPUs (AMD EPYC), summing to 3.8 min.", "BoltzTraP2, band interpolation and Boltzmann transport (22 atoms, 13 bands, 518 irreducible k-points): 11 s on 4 vCPUs (AMD EPYC).", "Together these used 61 vCPU-minutes."]}}